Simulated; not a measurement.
{"formula": "Cu2CdGeTe2Se2", "space_group": "C2", "property": "point defect", "of": {"defect": "Cd vacancy"}, "method": {"name": "HSE06 supercell at one k-point, with the atoms held where r²SCAN+rVV10 left them after a search in PBEsol, and corrected for its size", "program": "VASP 6.6.1, with our DFT code for the band gap and the permittivities, and pydefect 0.10.1 for the correction"}, "notes": ["At a charge of 0 or above, the vacancy's holes can bond the anions around it in many ways. So further starting structures brought those anions together, or moved one towards the empty site. The most promising new structures, if any, were also relaxed in r²SCAN+rVV10, and count where it finds them clearly lower. A still lower one isn't ruled out.", "The remaining notes are on the crystal's structure and ground state.", "The ground state's two gaps alone don't show whether spin–orbit coupling has inverted the bands.", "r²SCAN+rVV10 puts Cu's and Ag's filled d levels too high, so such a compound's gap is typically 0.6 to 1.1 eV too narrow, and can close."], "caution": "Some of these results are doubtful; see the notes after them.", "structure": {"cell": {"a": 12.835, "b": 5.953, "c": 5.943, "beta": 116.65}, "sites": [["Cu", "4c", 0.2498, 0, 0.2764], ["Cd", "2a", 0, 0.4912, 0], ["Ge", "2b", 0, 0.0285, 0.5], ["Te", "4c", 0.1401, 0.7749, 0.8708], ["Se", "4c", 0.1336, 0.2421, 0.3976]], "relaxed_in": "r²SCAN+rVV10", "starting_structure": "a calculated one from the Open Quantum Materials Database"}, "values": {"host_band_gap_eV": 0.79, "stable_charges": [0, -1, -2], "further_charges_may_be_stable": true, "transition_levels": [{"charges": "0/-1", "above_valence_band_eV": null, "below_conduction_band_eV": null}, {"charges": "-1/-2", "above_valence_band_eV": null, "below_conduction_band_eV": null}]}, "ground_state": {"method": "r²SCAN+rVV10", "program": "our DFT code", "energy_above_hull_meV_per_atom": 21, "magnetic_order": "none"}, "notes_on_the_results": {"notes": ["Charges from +2 to −2 were calculated, in a supercell of 48 atoms whose images lie 11.0 Å apart. There, at one mean-value k-point, away from Γ, VASP relaxed 13 defect structures with PBEsol, and then, with r²SCAN+rVV10, the best at each charge that the defect held. A relaxation stops, often at its first step in the second functional, once it is predicted to gain under 4 meV more in the first or 8 meV in the second, and that gain is counted. One that runs out of steps may have up to 50 meV left. The size correction (after Kumagai and Oba) uses a static permittivity of 12.5 to 13.6 by axis, from our DFT code's perturbation theory with r²SCAN. That functional gives this crystal a direct gap of only 0.20 eV, so the permittivity is a rough one, from a coarse k-mesh that avoids the points of high symmetry.", "VASP then ran HSE06 on two of the defect's structures and on the perfect cell, with the atoms held. Those are the states that were stable in r²SCAN or might become so, and the hybrid hasn't tested any other charge. The valence-band top is the perfect cell's highest level, moved by r²SCAN's step from its k-point to the true top, and the gap of 0.8 eV is HSE06's by our DFT code. These values leave out spin–orbit coupling, which narrows the ground state's gap by 0.07 eV.", "A carrier is widely spread in the hybrid. In so small a cell its exchange with itself and the size correction then make its level too deep, so that isn't settled. In our tests such acceptors came out 0.15 to 0.35 eV deeper than measured.", "As the Fermi level rises through the gap, the defect's charge goes from 0 to −1, then −2. (0/−1) isn't settled: at a charge of 0, a further hole may well be held like the one before it, but this method can't show by how much. (−1/−2) isn't settled, and came out 0.41 eV above the valence-band top and 0.38 eV below the conduction-band bottom. It isn't known whether the defect can turn positive.", "Counting from the valence-band top, the study from r²SCAN+rVV10's energies, in the same gap, has (0/−1) shallow, about 0.038 eV from the valence-band top by a hydrogen-like model; (−1/−2) shallow, about 0.15 eV from the valence-band top by a hydrogen-like model.", "At a charge of −2, its 2 nearest Se (at first 2.66 Å away) move about 0.2 Å inwards, and its 2 nearest Te (at first 2.81 Å away) move about 0.3 Å inwards. At a charge of −1, with one unpaired electron and 39% of the atoms' spin on two Te and two Cu, its 2 nearest Se (at first 2.66 Å away) move about 0.2 Å inwards, and its 2 nearest Te (at first 2.81 Å away) move about 0.3 Å inwards.", "At a charge of −1 a carrier has a wide orbital, which in so small a cell gains up to 0.11 eV too much by exchange with itself, so it may be bound that much less."], "on_the_method": {"known_error": "This sort of defect wasn't checked systematically, but donors' levels deeper than 0.1 eV were 0.3 eV from measured ones on average, and anion vacancies' 0.5 eV."}}, "run_times": {"this_property": ["Our DFT code, r²SCAN single point, 2 runs (8 atoms): 12 s (48 k-points) and 20 s (200 k-points) on 4 vCPUs (AMD EPYC).", "Our DFT code, r²SCAN single point with band energies (8 atoms, 135 k-points, bands at 179 k-points): 12 s on 16 vCPUs (Intel Xeon).", "Our DFT code, r²SCAN single point with band energies (8 atoms, 135 k-points, bands at 5 k-points): 14 s on 4 vCPUs (AMD EPYC).", "Our DFT code, HSE06 single point with band energies, 2 runs (8 atoms, 75 k-points): 2.1 min (bands at 1 k-point) and 2.5 min (bands at 5 k-points) on 16 vCPUs (AMD EPYC).", "Our DFT code, HSE06 single point (8 atoms, 75 k-points): 99 s on 16 vCPUs (AMD EPYC).", "Our DFT code, r²SCAN single point with band energies (8 atoms, 5×5×5 k-mesh, bands at 4 k-points): 20 s on 4 vCPUs (AMD EPYC).", "Our DFT code, r²SCAN DFPT permittivity and Born charges with their ground state (8 atoms, 42 k-points): 3.2 min on 16 vCPUs (AMD EPYC).", "Our DFT code, r²SCAN DFPT Γ-point phonons with their ground state (8 atoms, 42 k-points): 15 min on 16 vCPUs (AMD EPYC).", "pydefect, finite-size charge corrections, 8 runs: 2 to 3 s each on 4 vCPUs, summing to 19 s.", "Its runs, timed or not, include those on the perfect crystal, and the semilocal search for the defect's structures."]}}